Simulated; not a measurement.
{"formula": "Ca2MgWN4", "space_group": "Pmn2_1", "property": "large polarons", "method": {"name": "r²SCAN, by Fröhlich's model and Feynman's solution of it, from the band masses, the Born charges and the vibrations at Γ", "program": "dft", "known_error": "In our tests on six simple semiconductors and halides, the electrons' coupling lay within 20% of the value that follows from measurements in five (listed by Devreese, arXiv:cond-mat/0004497) and was half of it in CuCl (whose measured phonon we took from memory), and holes, edges of d or f bands and compounds of Pb, Bi or Po weren't tested."}, "notes": ["Spin–orbit coupling is left out. Where an edge is made of the levels of W, other than s levels, it can change that carrier's mass severalfold, and the other values change with the mass.", "Masses are in electron masses, at the polar phonons' energy from each band edge, and α is the Fröhlich coupling. The model leaves out short-range forces, which can trap a carrier whatever its α.", "Here k is in the reciprocal vectors of the cell that is given.", "The remaining notes are on the crystal's structure and ground state.", "The gap in r²SCAN is typically 20 to 30% too narrow, by our tests."], "caution": "Some of these results are doubtful; see the notes after them.", "values": {"electron_frohlich_coupling": 1.92, "electron_polaron_binding_meV": 134, "electron_polaron_mass_m_e": 2.3, "hole_frohlich_coupling": 2.68, "hole_polaron_binding_meV": 190, "hole_polaron_mass_m_e": 5.1, "mean_longitudinal_polar_phonon_meV": 68}, "structure": {"cell": {"a": 7.071, "b": 6.418, "c": 5.427}, "sites": [["Ca", "4b", 0.2471, 0.1762, 0], ["Mg", "2a", 0, 0.3476, 0.4828], ["W", "2a", 0, 0.6616, 0.9754], ["N", "2a", 0, 0.3936, 0.104], ["N", "2a", 0, 0.6379, 0.6376], ["N", "4b", 0.2273, 0.8069, 0.0517]], "relaxed_in": "r²SCAN", "starting_structure": "a calculated one from the Alexandria database"}, "ground_state": {"method": "r²SCAN", "program": "dft", "energy_above_hull_meV_per_atom": 35, "magnetic_order": "none"}, "notes_on_the_results": {"notes": ["ε∞ is 4.68 and ε₀ is 9.77, and 1/ε∞ − 1/ε₀, as a mean over directions, is 0.111. The longitudinal polar modes that screen most lie between 34 and 105 meV. One mean stands for them only roughly.", "Electrons, at a point near k = (0, 0.2, 0): the conductivity mass is 1.6, and α uses ⟨√m⟩² = 1.4. Summed over the polar modes, α is 1.92, and with a mean phonon of 68 meV the length √(ħ/2mω) is 6.3 Å. The polaron is bound by 134 meV, and its mass is 2.3.", "Holes, at the zone-boundary point k = (0, 0.5, 0): the conductivity mass is 2.7, and α uses ⟨√m⟩² = 2.7. Summed over the polar modes, α is 2.68, and with a mean phonon of 68 meV the length √(ħ/2mω) is 4.5 Å. The polaron is bound by 190 meV, and its mass is 5.1. With the band's anisotropy, the coupling adds to the polaron's mass, to first order, as α = 3.10 would in a round band. By direction and band, the masses run from about 1.4 to 8.2 or more, so one mass stands for them only roughly. So heavy a carrier, with so short a length, may really be a small polaron, which this model doesn't describe.", "Each band within 0.12 eV of an edge is calculated out to 0.4 Å⁻¹ from it, and interpolated smoothly between the calculated directions. The conductivity mass is from the carriers' mean squared speed in those bands, by Boltzmann's weights. Their kT is set to two fifths of the phonons' energy, so that a parabolic band's current would be carried at that energy.", "For the coupling and the range of masses, a band is taken as a parabola in each direction, which understates α and the polaron's mass where it flattens further out. Where it doesn't reach the phonons' energy, the parabola is fitted where it comes nearest to that, and is rough. In the coupling, a split-off band counts by its Boltzmann factor at 300 K, or is left out if it's over 0.04 eV away and flat in some direction. A polaron's mass is the conductivity mass times the factor that Feynman's whole solution gives for the ellipsoid that best fits its band.", "The stiffness against its softest strain is too small, or too uncertain, to tell whether the structure is mechanically stable."]}, "run_times": {"this_property": ["r²SCAN DFPT Γ-point phonons, permittivity and Born charges with their ground state (16 atoms, 48 k-points, further k-points of its own for the field's response): 67 s on 16 vCPUs (Intel Xeon).", "r²SCAN single point with band energies, 2 runs (16 atoms, 48 k-points): 10 s (bands at 56 k-points) and 14 s (bands at 98 k-points) on 16 vCPUs (AMD EPYC).", "Together these used 24 vCPU-minutes."]}}